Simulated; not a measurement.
{"series": "Core levels after a step on α-cristobalite SiO₂(101) with 4.9 single silanols per nm²: first Sb(OEt)₃ binds at O–H and loses OEt as EtOH; and in this step a molecule binds to the grafted group, whose OEt leaves with one SiMe₃", "what_changes": "the molecule", "about": "These values are gathered from the members' own records, and the series may have further members that aren't given here. A pair of members is compared in the methods that have both. The methods disagree on it if two put it in opposite orders, each by more than any stated margin, and it's otherwise too close to tell if one is within that margin. Signs are counted likewise. A percentage is null where the mean size is within the margin. Agreement between methods doesn't show that they're right.", "quantities": [{"quantity": "Sb 3d5/2 binding energy from the clean face's vacuum level, in eV", "methods_and_checks": ["Plane-wave PAW DFT in VASP 6.6.1, as the difference of total energies with and without a core hole, corrected on a surface for the hole's periodic images. Each functional takes the same structure, which r²SCAN+rVV10 in our DFT code relaxed, mostly from a learned potential's proposal. Each element's binding energies are tied to one measured line, so the functionals' agreement on their size shows little, and it's their changes between members that test them. The runs have a frozen core, and on our test molecules r²SCAN's 2p shifts of Al, Si, P and S were on average 6 to 7% larger than all-electron PySCF's, by up to 0.6 eV, and some metals' were off by as large a share or more. A small shift whose initial- and final-state parts nearly cancel can be off by a larger one. A member with unlike atoms of an element gives the sort that its note names. Unless the quantity names an element, that atom can be of another element from one member to the next, as the one that binds comes first. Outside metals each face has its own zero, its vacuum level, so a change of binding energy between faces includes that of their potentials, and spectra wouldn't show it as it stands. Members can differ in their site and coverage, and their own records have the known errors."], "members": [{"member": "Sb(SiMe₃)₃", "note": "3d5/2 of Sb in C8H23OSb2Si2, bonded to O and Sb, and to O of the surface; its own record has a doubt; its sort is unchecked against measurements. Its energy was slow to settle, probably as electrons drifted into a level that the hole pulls down, so every functional's value may include some or all of that transfer.", "HSE06": 535.56, "PBEsol": 535.43}, {"member": "Se(SiMe₃)₂", "note": "3d5/2 of Sb in C5H14OSbSeSi, bonded to O and Se, and to O of the surface; its own record has a doubt; its sort is unchecked against measurements. Its energy was slow to settle, probably as electrons drifted into a level that the hole pulls down, so every functional's value may include some or all of that transfer.", "HSE06": 535.99, "PBEsol": 535.77}, {"member": "Te(SiMe₃)₂", "note": "3d5/2 of Sb in C5H14OSbSiTe, bonded to O and Te, and to O of the surface; its own record has a doubt; its sort is unchecked against measurements. Its energy was slow to settle, probably as electrons drifted into a level that the hole pulls down, so every functional's value may include some or all of that transfer.", "PBEsol": 535.68}]}, {"quantity": "Si 2p3/2 binding energy from the clean face's vacuum level, in eV", "methods_and_checks": ["Plane-wave PAW DFT in VASP 6.6.1, as the difference of total energies with and without a core hole, corrected on a surface for the hole's periodic images. Each functional takes the same structure, which r²SCAN+rVV10 in our DFT code relaxed, mostly from a learned potential's proposal. Each element's binding energies are tied to one measured line, so the functionals' agreement on their size shows little, and it's their changes between members that test them. The runs have a frozen core, and on our test molecules r²SCAN's 2p shifts of Al, Si, P and S were on average 6 to 7% larger than all-electron PySCF's, by up to 0.6 eV, and some metals' were off by as large a share or more. A small shift whose initial- and final-state parts nearly cancel can be off by a larger one. A member with unlike atoms of an element gives the sort that its note names. Unless the quantity names an element, that atom can be of another element from one member to the next, as the one that binds comes first. Outside metals each face has its own zero, its vacuum level, so a change of binding energy between faces includes that of their potentials, and spectra wouldn't show it as it stands. Members can differ in their site and coverage, and their own records have the known errors."], "members": [{"member": "Sb(SiMe₃)₃", "note": "2p3/2 of Si in C8H23OSb2Si2, bonded to 3 C and Sb; its own record has a doubt; its sort is unchecked against measurements. Its energy was slow to settle, probably as electrons drifted into a level that the hole pulls down, so every functional's value may include some or all of that transfer.", "HSE06": 105.75, "PBEsol": 105.78}, {"member": "Se(SiMe₃)₂", "note": "2p3/2 of Si in C5H14OSbSeSi, bonded to 3 C and Se; its own record has a doubt; its sort is unchecked against measurements. Its energy was slow to settle, probably as electrons drifted into a level that the hole pulls down, so every functional's value may include some or all of that transfer.", "HSE06": 106.09}, {"member": "Te(SiMe₃)₂", "note": "2p3/2 of Si in C5H14OSbSiTe, bonded to 3 C and Te; its own record has a doubt; its sort is unchecked against measurements. Its energy was slow to settle, probably as electrons drifted into a level that the hole pulls down, so every functional's value may include some or all of that transfer.", "HSE06": 106.02, "PBEsol": 106.0}]}, {"quantity": "O 1s binding energy from the clean face's vacuum level, in eV", "methods_and_checks": ["Plane-wave PAW DFT in VASP 6.6.1, as the difference of total energies with and without a core hole, corrected on a surface for the hole's periodic images. Each functional takes the same structure, which r²SCAN+rVV10 in our DFT code relaxed, mostly from a learned potential's proposal. Each element's binding energies are tied to one measured line, so the functionals' agreement on their size shows little, and it's their changes between members that test them. The runs have a frozen core, and on our test molecules r²SCAN's 2p shifts of Al, Si, P and S were on average 6 to 7% larger than all-electron PySCF's, by up to 0.6 eV, and some metals' were off by as large a share or more. A small shift whose initial- and final-state parts nearly cancel can be off by a larger one. A member with unlike atoms of an element gives the sort that its note names. Unless the quantity names an element, that atom can be of another element from one member to the next, as the one that binds comes first. Outside metals each face has its own zero, its vacuum level, so a change of binding energy between faces includes that of their potentials, and spectra wouldn't show it as it stands. Members can differ in their site and coverage, and their own records have the known errors."], "members": [{"member": "Sb(SiMe₃)₃", "note": "1s of O in C8H23OSb2Si2, bonded to C and Sb; its own record has a doubt; its sort is unchecked against measurements. Its energy was slow to settle, probably as electrons drifted into a level that the hole pulls down, so every functional's value may include some or all of that transfer.", "HSE06": 537.05, "PBEsol": 537.25}, {"member": "Se(SiMe₃)₂", "note": "1s of O in C5H14OSbSeSi, bonded to C and Sb; its own record has a doubt; its sort is unchecked against measurements. Its energy was slow to settle, probably as electrons drifted into a level that the hole pulls down, so every functional's value may include some or all of that transfer.", "HSE06": 537.11, "PBEsol": 537.29}, {"member": "Te(SiMe₃)₂", "note": "1s of O in C5H14OSbSiTe, bonded to C and Sb; its own record has a doubt; its sort is unchecked against measurements. Its energy was slow to settle, probably as electrons drifted into a level that the hole pulls down, so every functional's value may include some or all of that transfer.", "HSE06": 537.12, "PBEsol": 537.29}]}, {"quantity": "C 1s binding energy from the clean face's vacuum level, in eV", "methods_and_checks": ["Plane-wave PAW DFT in VASP 6.6.1, as the difference of total energies with and without a core hole, corrected on a surface for the hole's periodic images. Each functional takes the same structure, which r²SCAN+rVV10 in our DFT code relaxed, mostly from a learned potential's proposal. Each element's binding energies are tied to one measured line, so the functionals' agreement on their size shows little, and it's their changes between members that test them. The runs have a frozen core, and on our test molecules r²SCAN's 2p shifts of Al, Si, P and S were on average 6 to 7% larger than all-electron PySCF's, by up to 0.6 eV, and some metals' were off by as large a share or more. A small shift whose initial- and final-state parts nearly cancel can be off by a larger one. A member with unlike atoms of an element gives the sort that its note names. Unless the quantity names an element, that atom can be of another element from one member to the next, as the one that binds comes first. Outside metals each face has its own zero, its vacuum level, so a change of binding energy between faces includes that of their potentials, and spectra wouldn't show it as it stands. Members can differ in their site and coverage, and their own records have the known errors."], "members": [{"member": "Sb(SiMe₃)₃", "note": "1s of C in C8H23OSb2Si2, bonded to 3 H and Si; its own record has a doubt; its sort is unchecked against measurements. Its energy was slow to settle, probably as electrons drifted into a level that the hole pulls down, so every functional's value may include some or all of that transfer.", "HSE06": 289.85, "PBEsol": 289.86}, {"member": "Se(SiMe₃)₂", "note": "1s of C in C5H14OSbSeSi, bonded to 3 H and Si; its own record has a doubt; its sort is unchecked against measurements. Its energy was slow to settle, probably as electrons drifted into a level that the hole pulls down, so every functional's value may include some or all of that transfer.", "HSE06": 289.83, "PBEsol": 289.84}, {"member": "Te(SiMe₃)₂", "note": "1s of C in C5H14OSbSiTe, bonded to 3 H and Si; its own record has a doubt; its sort is unchecked against measurements. Its energy was slow to settle, probably as electrons drifted into a level that the hole pulls down, so every functional's value may include some or all of that transfer.", "HSE06": 289.77, "PBEsol": 289.77}]}, {"quantity": "shift from the substrate's own line, of a surface atom that the species has changed, in eV", "methods_and_checks": ["Plane-wave PAW DFT in VASP 6.6.1, as the difference of total energies with and without a core hole, corrected on a surface for the hole's periodic images. Each functional takes the same structure, which r²SCAN+rVV10 in our DFT code relaxed, mostly from a learned potential's proposal. Each element's binding energies are tied to one measured line, so the functionals' agreement on their size shows little, and it's their changes between members that test them. The runs have a frozen core, and on our test molecules r²SCAN's 2p shifts of Al, Si, P and S were on average 6 to 7% larger than all-electron PySCF's, by up to 0.6 eV, and some metals' were off by as large a share or more. A small shift whose initial- and final-state parts nearly cancel can be off by a larger one. A member with unlike atoms of an element gives the sort that its note names. Unless the quantity names an element, that atom can be of another element from one member to the next, as the one that binds comes first. Outside metals each face has its own zero, its vacuum level, so a change of binding energy between faces includes that of their potentials, and spectra wouldn't show it as it stands. Members can differ in their site and coverage, and their own records have the known errors."], "members": [{"member": "Sb(SiMe₃)₃", "note": "1s of surface O bonded to Si, and to Sb of the species; its own record has a doubt; its sort is unchecked against measurements. Its energy was slow to settle, probably as electrons drifted into a level that the hole pulls down, so every functional's value may include some or all of that transfer.", "r²SCAN": -1.27, "HSE06": -1.3, "PBEsol": -1.19}, {"member": "Se(SiMe₃)₂", "note": "1s of surface O bonded to Si, and to Sb of the species; its own record has a doubt; its sort is unchecked against measurements. Its energy was slow to settle, probably as electrons drifted into a level that the hole pulls down, so every functional's value may include some or all of that transfer.", "HSE06": -1.2, "PBEsol": -1.1}, {"member": "Te(SiMe₃)₂", "note": "1s of surface O bonded to Si, and to Sb of the species; its own record has a doubt; its sort is unchecked against measurements. Its energy was slow to settle, probably as electrons drifted into a level that the hole pulls down, so every functional's value may include some or all of that transfer.", "HSE06": -1.24, "PBEsol": -1.14}]}]}